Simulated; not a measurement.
{"formula": "PtTe", "space_group": "R-3m", "property": "relaxed structure and ground state", "method": {"name": "PBE0", "program": "dft", "in_general": "The crystal is relaxed with density functional theory in a plane-wave PAW code, using PBE0, a hybrid functional with a quarter of exact exchange, with spin. DFT starts from a learned potential's guess (PET-MAD or PET-OMat) where that lies near the starting structure, and from the starting structure too where the guess goes far. A few collinear magnetic orders are tried wherever a moment survives, and the relaxation keeps the starting symmetry unless such an order lowers it. All this is at 0 K, for perfectly ordered crystals, without zero-point energy, spin–orbit coupling, a Hubbard U or long-range dispersion forces. Here r²SCAN relaxes each crystal first and searches its magnetic orders. PBE0 then relaxes it again on a coarser k-mesh, and its energy is corrected to the usual mesh by the change that r²SCAN shows between the two. In HSE06, where we tested it, that leaves an error of about 2 meV per atom in an insulator, and up to 20 in a metal. Where both functionals give a crystal no moments and a gap of over 0.15 eV, and r²SCAN shows that the coarser mesh displaces its structure, that is corrected in the same way."}, "notes": ["PBE0 began from r²SCAN's result, and ran on a coarser k-mesh. Its energy is corrected to the usual mesh by the change that r²SCAN shows between the two, which in a metal leaves it uncertain by 5 to 20 meV per atom."], "structure": {"cell": {"a": 3.986, "c": 20.123}, "sites": [["Pt", "6c", 0, 0, 0.1306], ["Te", "6c", 0, 0, 0.4042]], "relaxed_in": "PBE0", "starting_structure": "a measured one from the Crystallography Open Database", "before_relaxation": {"space_group": "R-3m", "cell": {"a": 3.963, "c": 19.98}, "sites": [["Pt", "6c", 0, 0, 0.13], ["Te", "6c", 0, 0, 0.402]]}}, "values": {"volume_Å3_per_atom": 23.07, "density_g_per_cm3": 11.61, "formation_energy_eV_per_atom": -0.443, "band_gap_eV": 0.0, "magnetic_order": "none"}, "measured": ["Measured at an unlisted temperature: a = 3.963 Å and c = 19.980 Å (Zeitschrift für Kristallographie 193, 217, 1990; COD 8104022). The relaxed volume is 1.9% larger. In the measured cell, the relaxed fractional coordinates put every atom within 0.05 Å of its measured place."], "notes_on_the_results": {"notes": ["Relaxed PtTe: space group R-3m, 4 atoms in the primitive cell, 23.07 Å³ per atom, 11.61 g/cm³", "Neighbours: Pt has 3 Te at 2.60 Å and 3 Pt at 2.72 Å. Te has 3 Pt at 2.60 Å.", "The strongest bonds, judged by their lengths, form layers, and the shortest contact between those is Te–Te at 3.66 Å.", "Formation energy: −0.443 eV per atom, from fcc Pt (space group Fm-3m, ferromagnetic in the lowest state that our search found in PBE0, unlike the real metal) and trigonal Te (space group P3_121).", "Magnetism: no moments. No lower state with moments came from a search in r²SCAN, or from a start with high spins in PBE0. PBE0 wasn't started with opposed spins, with which it often opens a gap in a salt whose d levels are partly filled. So such a state may lie lower.", "r²SCAN had relaxed the crystal to 23.62 Å³ per atom.", "Band gap (PBE0): none, so it is a metal."]}, "run_times": {"this_calculation": ["r²SCAN single point, 6 runs (4 atoms): from 4 s (108 k-points, spin-polarised) to 11 s (2,704 k-points) on 4 vCPUs (AMD EPYC), summing to 40 s.", "r²SCAN relaxation (4 atoms, 500 k-points, 8 steps): 10 s on 4 vCPUs (AMD EPYC).", "r²SCAN relaxation (4 atoms, 2,704 k-points, 5 steps): 12 s on 16 vCPUs (AMD EPYC).", "r²SCAN+U single point, 8 runs: from 6 s to 13 s (both of those: 4 atoms, 392 k-points, spin-polarised, light settings) on 4 vCPUs (AMD EPYC), summing to 72 s.", "r²SCAN+U single point, 4 runs (spin-polarised): from 5 s (8 atoms, 196 k-points, light settings) to 9 s (4 atoms, 2,704 k-points) on 16 vCPUs (AMD EPYC), summing to 27 s.", "PBE0 single point, 4 runs (4 atoms, 256 k-points): from 38 s to 97 s (spin-polarised) on 16 vCPUs, summing to 4.2 min.", "PBEsol+U single point (4 atoms, 32 k-points, spin-polarised): 4 s on 4 vCPUs (AMD EPYC).", "PBE0 relaxation (4 atoms, 256 k-points, 7 steps): 2.1 min on 16 vCPUs (AMD EPYC).", "Together these used 2.0 vCPU-hours."]}}